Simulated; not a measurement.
{"film": "organosilicate glass (SiCOH) with one methyl group to each Si", "guest": "Hf", "method": "Plane-wave PAW DFT in our DFT code, at Γ, in fixed periodic cells with one added atom of the guest. Many starts were proposed by a learned potential, and r²SCAN found every structure here, with a cutoff of 330 eV, coarse grids and a held total spin. Energies are single points at those structures, with a free spin and the program's search for lower electronic states, in r²SCAN, r²SCAN+rVV10 and PBEsol at 570 eV, and in HSE06 and DD-PBE0 at 510 eV. (The cutoffs are smooth, and the program's warnings quote their upper ends, 10% higher.) Another method may prefer another site, spin or path than r²SCAN's. DD-PBE0 is PBE0 with 1/ε∞ of exact exchange, here 0.47. A full shell with a wide gap was tested for a magnetic state only in r²SCAN. There is no spin–orbit coupling, and no thermal or zero-point term. A cell's highest filled and lowest empty Kohn–Sham levels are given where they lie at the guest, shifted for its images, which can put them outside the gap.", "cells": "The film is modelled by 5 periodic cells, with no surface, which were chosen from 12 for a low energy and a wide gap. Each was built from chosen groups, with no dangling bond, by Wooten, Winer and Weaire's bond switching on our own rough springs, at a chosen 1.3 g/cm³, so its chemistry is assumed, and a deposited film has more defects. The learned potential PET-MAD-S 1.6 then relaxed each, with or without a brief anneal, and kept whichever of 70 or more local disturbances lowered it, and r²SCAN+rVV10 relaxed it to zero stress. This record uses 3 of them.", "check_against_measurements": "We found no measured energy of solution or charge level to check these against. Ten ions' bonds in silica, two silicate glasses and As₂Se₃ were a mean of 3.7% from those in X-ray absorption, and mostly too long, which missed our mark of 3%. The measured ions have compensating charges nearby, which these lack, and six are in a glass of another composition.", "known_errors": "Cells scatter by a median 0.14 eV, and in 10 trials another seed's first search moved the stablest energy by a mean of 0.15 eV (each about 6% of a typical one), and at worst by 0.65 eV. In cells four times as large, 9 energies at charge +1 moved by a mean of 0.02 eV (about 1%), 16 at +2 by 0.10 eV (2%), and 10 at higher charges by 0.25 eV (5%), and at worst by 0.53 eV. About a tenth of charged sites have a potential that is centred away from the guest, and can be further off. VASP's r²SCAN, at the same structures, differed from 21 energies of solution by a mean of 0.04 eV (1.5%). A search twice as hard found a site over 0.1 eV lower for 16 of 81 charges, and ended that much higher for 3. Real films have rarer and deeper sites, and other defects, than a few small cells do, and their density may differ.", "film_alone": {"atoms_in_a_cell": {"Si": 22, "C": 22, "O": 33, "H": 66}, "density_g_per_cm3": 1.5, "r²SCAN_permittivity_at_Γ_as_a_median_of_three_cells": {"static": 3.07, "optical": 2.14}, "gap_at_Γ_eV": {"r²SCAN": 6.06, "r²SCAN+rVV10": 5.91, "PBEsol": 5.47, "HSE06": 6.88, "DD-PBE0": 9.55}}, "definitions": "An energy of solution is that of moving one atom from its own crystal (hcp Hf, relaxed in each semilocal method on a dense mesh), or from the vacuum, to the lowest site found in a cell. Any electrons go to or from the middle of that method's gap. A real contact sets another Fermi level, and each eV higher adds the charge × 1 eV, so a negative energy needn't mean that the metal dissolves. A charge is the whole cell's, and needn't be the guest's oxidation state. Its images are corrected by Kumagai and Oba's scheme. Charges from 0 to +2 were tried. A learned potential relaxed over 100 starts in a cell, in its voids and its bonds, and at each charge r²SCAN relaxed the lowest few and some others. The guest replaces no atom, so a slow reaction with the film could end lower. A charge has values only if r²SCAN leaves no loose electron, hole or spin in the film in at least half of the cells, though the film's own bonds may take up or give a pair of electrons. A level under 0 or over the gap lies in a band. Two of the film's atoms count as bonded up to 0.33 Å over their covalent radii's sum, unless both are Si, Ge, B or P and they share two or more N, O or C neighbours. A bond is listed as broken or made only if their distance also changes by over 0.5 Å, and a metal's contacts with metals, Si or Ge aren't listed.", "stablest_charge_at_mid-gap": {"r²SCAN": "0", "r²SCAN+rVV10": "0", "PBEsol": "0", "HSE06": "0", "DD-PBE0": "0"}, "its_mean_energy_of_solution_eV": {"from_its_crystal": {"r²SCAN": 0.85, "r²SCAN+rVV10": 0.81, "PBEsol": 0.99}, "from_the_free_atom": {"r²SCAN": -5.51, "r²SCAN+rVV10": -5.87, "PBEsol": -6.07, "HSE06": -5.06, "DD-PBE0": -4.91}}, "references'_moments_μB": {"the_free_atom": 2.0}, "mean_charge_levels_over_the_valence_edge_eV": {"r²SCAN": {"+2/0": 2.08}, "r²SCAN+rVV10": {"+2/0": 2.1}, "PBEsol": {"+2/0": 1.84}, "HSE06": {"+2/0": 2.72}, "DD-PBE0": {"+2/0": 4.38}}, "methods_agree_on": {"the_stablest_charge": true, "the_sign_from_its_crystal": true, "the_sign_from_the_free_atom": true}, "by_charge": {"0": {"mean_from_its_crystal_eV": {"r²SCAN": 0.85, "r²SCAN+rVV10": 0.81, "PBEsol": 0.99}, "mean_from_the_free_atom_eV": {"r²SCAN": -5.51, "r²SCAN+rVV10": -5.87, "PBEsol": -6.07, "HSE06": -5.06, "DD-PBE0": -4.91}, "r²SCAN_lowest_sites": {"cell 1": {"from_its_crystal_eV": 1.16, "film's_bonds_changed": {"broken": {"Si–O": 4, "Si–C": 1, "C–H": 1}, "made": {"Si–H": 1, "Si–Si": 1, "Si–C": 2}}, "neighbours_Å": "O 1.93, O 1.94, O 1.95, O 2.00, O 2.41", "guest's_Bader_charge_e": 2.69, "cell's_moment_μB": 0, "atoms_within_3.6_Å_of_the_guest_xyz": "O -0.38 0.57 -1.81; O 1.88 0.40 0.30; O -0.95 1.10 1.30; O 0.17 -1.94 0.48; O -2.10 -1.17 -0.04; Si -1.32 -2.55 0.49; Si 2.79 0.35 1.64; Si -2.41 1.82 1.32; Si -1.23 0.87 -3.15; O -3.38 1.08 0.22; O 1.89 0.95 2.87"}, "cell 2": {"from_its_crystal_eV": 0.65, "film's_bonds_changed": {"broken": {"Si–O": 3, "C–H": 2}, "made": {"Si–C": 2, "Si–H": 1}}, "neighbours_Å": "H 1.82, O 1.92, O 1.95, O 2.01, O 2.38", "guest's_Bader_charge_e": 2.54, "cell's_moment_μB": 0, "highest_filled_level": {"over_the_film's_valence_edge_eV": 0.08, "share_on_the_guest": 0.08}, "lowest_empty_level": {"over_the_film's_valence_edge_eV": 6.0, "share_on_the_guest": 0.51}, "atoms_within_3.6_Å_of_the_guest_xyz": "H -1.39 -0.95 -0.70; O 1.09 -1.57 0.23; O 0.76 0.99 -1.50; O -0.55 0.53 1.86; O -1.59 1.77 0.02; H 2.00 1.95 0.58; Si -1.70 1.64 1.70; Si 0.90 -3.08 0.78; Si 1.29 0.93 -3.04; H -2.80 -1.64 1.34"}, "cell 3": {"from_its_crystal_eV": 0.73, "film's_bonds_changed": {"broken": {"Si–O": 3, "C–H": 1}, "made": {"Si–C": 1, "Si–H": 1}}, "neighbours_Å": "O 1.92, O 1.93, O 1.93, Si 2.77", "guest's_Bader_charge_e": 2.4, "cell's_moment_μB": 0, "highest_filled_level": {"over_the_film's_valence_edge_eV": 1.42, "share_on_the_guest": 0.26}, "lowest_empty_level": {"over_the_film's_valence_edge_eV": 5.45, "share_on_the_guest": 0.49}, "atoms_within_3.6_Å_of_the_guest_xyz": "O 1.36 0.06 1.35; O -1.60 0.74 0.79; O -0.14 -1.85 -0.55; Si 0.76 1.67 -2.07; Si 2.18 1.32 2.00; Si -2.05 1.06 2.32; Si -1.36 -2.81 -1.02; O 1.65 2.63 1.17; O -2.68 -1.85 -1.01; H 0.92 -0.90 -3.28; H -0.41 -0.32 3.52"}}}, "+1": {"mean_from_its_crystal_eV": {"r²SCAN": 2.17, "r²SCAN+rVV10": 2.05, "PBEsol": 2.49}, "mean_from_the_free_atom_eV": {"r²SCAN": -4.2, "r²SCAN+rVV10": -4.64, "PBEsol": -4.57, "HSE06": -3.92, "DD-PBE0": -4.18}, "r²SCAN_lowest_sites": {"cell 1": {"from_its_crystal_eV": 1.79, "charge_correction_in_that_eV": 0.54, "film's_bonds_changed": {"broken": {"Si–O": 1, "C–H": 1}, "made": {"Si–H": 1}}, "neighbours_Å": "O 1.92, C 2.19, O 2.36, O 2.45, O 2.48, O 2.52", "guest's_Bader_charge_e": 2.08, "cell's_moment_μB": 1.0, "guest's_Hirshfeld_moment_μB": 0.72, "highest_filled_level": {"over_the_film's_valence_edge_eV": 2.64, "share_on_the_guest": 0.63}, "lowest_empty_level": {"over_the_film's_valence_edge_eV": 4.61, "share_on_the_guest": 0.37}, "atoms_within_3.6_Å_of_the_guest_xyz": "O 0.28 1.23 1.45; C 0.24 -1.84 1.17; O 1.61 1.35 -1.07; O 1.31 -1.00 -1.81; O -1.31 1.42 -1.55; O -1.71 -1.06 -1.53; H -0.64 -1.80 1.83; H 0.14 -2.75 0.57; Si 2.53 0.14 -1.73; Si -2.37 0.31 -2.20; Si 1.27 2.39 2.05; Si 1.71 -2.02 2.25; Si 1.65 3.02 -0.83; H -1.63 2.96 1.09"}, "cell 2": {"from_its_crystal_eV": 2.55, "charge_correction_in_that_eV": 0.56, "film's_bonds_changed": {"broken": {"C–H": 1}}, "neighbours_Å": "H 1.82, C 2.21, O 2.26, O 2.29, O 2.38, H 2.57", "guest's_Bader_charge_e": 1.96, "cell's_moment_μB": 1.0, "guest's_Hirshfeld_moment_μB": 0.76, "highest_filled_level": {"over_the_film's_valence_edge_eV": 2.39, "share_on_the_guest": 0.62}, "lowest_empty_level": {"over_the_film's_valence_edge_eV": 4.09, "share_on_the_guest": 0.58}, "atoms_within_3.6_Å_of_the_guest_xyz": "H 1.65 -0.63 0.45; C 0.63 1.14 -1.79; O -0.76 -2.11 0.33; O -1.36 -0.28 1.82; O -0.80 2.24 0.15; H -2.08 -0.45 -1.44; H 1.71 1.22 -1.61; H -2.67 0.90 -0.39; H 0.45 0.71 -2.77; Si -0.22 2.68 -1.40; Si -1.87 -1.85 1.56; C -2.96 0.09 -1.06; H 2.36 -1.03 -2.22; H 1.29 0.80 3.08; Si -1.17 0.68 3.22"}, "cell 3": {"from_its_crystal_eV": 2.15, "charge_correction_in_that_eV": 0.57, "film's_bonds_changed": {"broken": {"Si–O": 1, "C–H": 1}, "made": {"Si–H": 1}}, "neighbours_Å": "O 1.92, C 2.29, H 2.35, O 2.37, O 2.51, O 2.54, O 2.55", "guest's_Bader_charge_e": 2.06, "cell's_moment_μB": 1.0, "guest's_Hirshfeld_moment_μB": 0.74, "highest_filled_level": {"over_the_film's_valence_edge_eV": 2.74, "share_on_the_guest": 0.63}, "lowest_empty_level": {"over_the_film's_valence_edge_eV": 4.47, "share_on_the_guest": 0.55}, "atoms_within_3.6_Å_of_the_guest_xyz": "O -1.75 -0.78 -0.11; C -0.25 1.01 -2.04; H -0.07 -0.66 2.25; O -1.16 2.06 0.18; O 0.46 -2.39 0.61; O 1.13 1.94 1.18; O 2.38 -0.92 0.04; H -0.58 0.29 -2.80; H 0.68 1.47 -2.40; Si -1.46 2.23 -1.48; Si -0.04 -2.18 2.19; Si -0.33 2.76 1.40; Si 1.92 -2.52 -0.16; Si -3.34 -1.09 -0.14"}}}, "+2": {"mean_from_its_crystal_eV": {"r²SCAN": 2.74, "r²SCAN+rVV10": 2.53, "PBEsol": 2.78}, "mean_from_the_free_atom_eV": {"r²SCAN": -3.62, "r²SCAN+rVV10": -4.16, "PBEsol": -4.28, "HSE06": -3.62, "DD-PBE0": -4.12}, "r²SCAN_lowest_sites": {"cell 1": {"from_its_crystal_eV": 2.07, "charge_correction_in_that_eV": 2.08, "film's_bonds_changed": {"broken": {"Si–O": 1, "C–H": 1}, "made": {"Si–H": 1}}, "neighbours_Å": "O 1.92, C 2.19, O 2.27, O 2.27, O 2.32, O 2.41, O 2.44", "guest's_Bader_charge_e": 2.63, "cell's_moment_μB": 0, "lowest_empty_level": {"over_the_film's_valence_edge_eV": 2.77, "share_on_the_guest": 0.61}, "atoms_within_3.6_Å_of_the_guest_xyz": "O 0.07 1.38 1.33; C -0.50 -1.53 1.49; O -1.39 1.36 -1.17; O 1.24 -1.04 -1.60; O 1.71 1.26 -0.93; O -1.74 -1.02 -1.32; O 2.01 -0.79 1.13; H -1.22 -1.13 2.20; H -0.85 -2.50 1.13; Si 2.54 0.04 -1.71; Si 1.15 -1.78 2.21; Si -2.43 0.33 -2.02; Si 1.05 2.49 2.08; O -0.33 -3.13 -1.37; Si 1.69 2.96 -0.76; Si 1.05 -2.67 -2.10; Si -1.33 3.08 -1.19; Si -1.90 -2.71 -1.39"}, "cell 2": {"from_its_crystal_eV": 3.25, "charge_correction_in_that_eV": 2.13, "film's_bonds_changed": {"broken": {"C–H": 1}}, "neighbours_Å": "H 1.78, C 2.16, O 2.19, O 2.24, O 2.26, O 2.30, O 2.88", "guest's_Bader_charge_e": 2.41, "cell's_moment_μB": 0, "lowest_empty_level": {"over_the_film's_valence_edge_eV": 2.46, "share_on_the_guest": 0.59}, "atoms_within_3.6_Å_of_the_guest_xyz": "H -1.08 -0.88 1.11; C -0.71 1.77 1.01; O -1.47 -0.94 -1.31; O 1.22 -1.09 1.53; O 2.24 0.08 -0.31; O -0.33 1.70 -1.52; H 0.19 2.33 1.33; H -1.37 1.61 1.86; O 0.45 -0.25 -2.83; Si 2.54 -1.36 0.54; Si -1.34 2.59 -0.49; Si 0.63 1.40 -2.84; Si -0.97 -1.07 -2.94; Si -2.73 -1.92 -0.64; H 1.21 -3.20 -0.41; Si 0.62 -1.62 3.06; C 2.18 -2.75 -0.61"}, "cell 3": {"from_its_crystal_eV": 2.9, "charge_correction_in_that_eV": 2.17, "film's_bonds_changed": {"broken": {"Si–O": 1, "C–H": 1}, "made": {"Si–H": 1}}, "neighbours_Å": "O 1.90, C 2.20, O 2.22, O 2.35, O 2.36, O 2.39, H 2.44", "guest's_Bader_charge_e": 2.57, "cell's_moment_μB": 0, "lowest_empty_level": {"over_the_film's_valence_edge_eV": 1.8, "share_on_the_guest": 0.63}, "atoms_within_3.6_Å_of_the_guest_xyz": "O -1.74 -0.76 -0.08; C -0.26 0.77 -2.04; O -1.18 1.87 0.18; O 0.99 1.76 1.21; O 0.39 -2.24 0.63; O 2.22 -0.87 -0.13; H -0.15 -0.64 2.35; H -0.66 0.00 -2.71; H 0.62 1.22 -2.50; Si -1.49 2.04 -1.51; Si -0.42 2.68 1.40; Si 1.81 -2.51 -0.20; Si -0.10 -2.16 2.25; Si -3.35 -1.13 -0.15"}}}}, "doubts": ["The cells are too small for a higher charge, which may be stabler.", "Some of these results are doubtful; see the notes after them."], "notes_on_the_results": {"doubts": ["No lower charge than the stablest was tried."]}, "run_times": ["the guest's starting places, by geometry alone, 3 runs: 12 to 15 s each on 4 vCPUs (AMD EPYC 9755).", "relaxations with a learned potential, and not DFT, 18 runs (144 atoms): 8 to 32 s each on one shared H100.", "relaxations at each charge, in r²SCAN at the searches' cutoff, in our DFT code, 3 runs (144 atoms): 130 to 172 s each on one H100.", "single points in r²SCAN, then r²SCAN+rVV10, then PBEsol, with the search for lower states, in our DFT code, 12 runs (143 to 144 atoms): 48 to 218 s each on 8 vCPUs (AMD EPYC, AMD EPYC 9755, Intel Xeon).", "single points in HSE06, then DD-PBE0, with the search for lower states, in our DFT code, 3 runs (143 atoms): 13 to 17 s each on one H200.", "relaxations at each charge, in r²SCAN at the searches' cutoff, in our DFT code, 3 runs (144 atoms): 450 to 859 s each on 4 vCPUs (AMD EPYC 9755).", "single points in HSE06, then DD-PBE0, with the search for lower states, in our DFT code, 9 runs (144 atoms): 34 to 46 s each on one H100.", "relaxations of the film with the guest taken out, in r²SCAN at the searches' cutoff, in our DFT code, 3 runs (143 atoms): 463 to 936 s each on 4 vCPUs (AMD EPYC 9755).", "single points in r²SCAN, with the search for lower states, in our DFT code, 3 runs (143 atoms): 158 to 238 s each on 8 vCPUs (AMD EPYC 9755).", "the free atom in r²SCAN, in our DFT code (1 atoms): 132 s on 8 vCPUs (AMD EPYC).", "the free atom in r²SCAN+rVV10, in our DFT code (1 atoms): 177 s on 8 vCPUs (AMD EPYC).", "the free atom in PBEsol, in our DFT code (1 atoms): 54 s on 8 vCPUs (AMD EPYC).", "the free atom in HSE06, in our DFT code (1 atoms): 108 s on 8 vCPUs (AMD EPYC).", "the free atom in DD-PBE0, in our DFT code (1 atoms): 242 s on 8 vCPUs (AMD EPYC 9755).", "the guest's own crystal, relaxed in r²SCAN, in our DFT code (2 atoms): 23 s on 8 vCPUs (AMD EPYC).", "the guest's own crystal, relaxed in r²SCAN+rVV10, in our DFT code (2 atoms): 26 s on 8 vCPUs (AMD EPYC).", "the guest's own crystal, relaxed in PBEsol, in our DFT code (2 atoms): 13 s on 8 vCPUs (AMD EPYC)."]}